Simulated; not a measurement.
{"formula": "Sr3VSi2O8", "space_group": "P-3m1", "property": "electric field gradients and quadrupole couplings", "method": {"name": "r²SCAN+U (U = 1 eV on V)", "program": "dft", "known_error": "In our tests on 74 crystals, none a known magnet or with a U, 83 quadrupole couplings lay typically 10% from the measured ones, but small ones can be far off, and in four salts with nearly degenerate d orbitals Fe's Mössbauer splittings were mostly 1.6 to 3 times too large."}, "notes": ["The gradients are for atoms at rest. Vzz is the tensor's principal value of largest size. A coupling is the size of eQVzz/h, for the isotope's tabulated quadrupole moment Q (Stone, IAEA, INDC(NDS)-0833, 2021). A site's number counts its element's sites in the structure's order.", "The gradients are those of the magnetic state, whose order, uneven filling of the orbitals or slight distortion can give a site a gradient or an asymmetry that the structure's symmetry forbids. Where it makes a site's atoms differ, the largest is given. An NQR line leaves out the hyperfine field of that order, which would split it.", "The remaining notes are on the crystal's structure and ground state.", "In our tests on oxides, the gap in r²SCAN with a U missed measured ones by 0.5 eV on average, and was about as often too wide as too narrow.", "r²SCAN+U can choose the wrong magnetic order, or give one to a crystal that really has none."], "structure": {"cell": {"a": 5.474, "c": 6.98}, "sites": [["Sr", "1a", 0, 0, 0], ["Sr", "2d", "1/3", "2/3", 0.3424], ["V", "1b", 0, 0, 0.5], ["Si", "2d", "1/3", "2/3", 0.7832], ["O", "2d", "1/3", "2/3", 0.0112], ["O", "6i", 0.1741, 0.8259, 0.6914]], "relaxed_in": "r²SCAN+U (U = 1 eV on V)", "starting_structure": "a calculated one from the Alexandria database"}, "values": {"sites": {"Sr1": {"Vzz_1e21_V_per_m2": -7.55, "asymmetry": 0.0, "isotope": "87Sr", "quadrupole_coupling_size_MHz": 55.6, "highest_NQR_line_MHz": 9.27}, "Sr2": {"Vzz_1e21_V_per_m2": -4.87, "asymmetry": 0.0, "isotope": "87Sr", "quadrupole_coupling_size_MHz": 35.9, "highest_NQR_line_MHz": 5.99}, "V": {"Vzz_1e21_V_per_m2": -0.83, "asymmetry": 0.01, "Vzz_axis": "along c", "isotope": "51V", "quadrupole_coupling_size_MHz": 1.04, "highest_NQR_line_MHz": 0.224}, "Si": {"Vzz_1e21_V_per_m2": -2.99, "asymmetry": 0.0}, "O1": {"Vzz_1e21_V_per_m2": 3.33, "asymmetry": 0.0, "isotope": "17O", "quadrupole_coupling_size_MHz": 2.06, "highest_NQR_line_MHz": 0.619}, "O2": {"Vzz_1e21_V_per_m2": 4.71, "asymmetry": 0.01, "isotope": "17O", "quadrupole_coupling_size_MHz": 2.92, "highest_NQR_line_MHz": 0.875}}}, "ground_state": {"method": "r²SCAN+U", "program": "dft", "energy_above_hull_meV_per_atom": 4, "magnetic_order": "antiferromagnetic"}, "notes_on_the_results": {"notes": ["By Löwdin's projections, V's d orbitals hold 3.56 electrons, and dxy + dx²−y² − (dxz + dyz)/2 − dz² is +0.09, with z along the axis of Vzz. These counts move charge from anions to cations, so they compare only between sites with like neighbours, and to about 0.03 electron. A positive imbalance makes Vzz more positive, but uneven p orbitals, which aren't counted, often outweigh it."]}, "run_times": {"this_property": ["r²SCAN+U single point with electric field gradients (28 atoms, 144 k-points, spin-polarised): 28 s on 16 vCPUs (AMD EPYC).", "r²SCAN+U single point (28 atoms, 144 k-points, spin-polarised): 39 s on 16 vCPUs (AMD EPYC).", "Together these used 18 vCPU-minutes."]}}